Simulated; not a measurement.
{"formula": "TbSb", "space_group": "Fm-3m", "property": "orbital make-up of the electronic states", "method": {"name": "r²SCAN+rVV10, with Löwdin's projections of the states", "program": "our DFT code", "known_error": "In our tests on 61 crystals, our DFT code and VASP agreed within 0.05 eV on a centre and 1 point on a share nine times in ten, but another choice of orbitals often changes a share by 10 to 60% of itself, and typically moves a centre by 0.1 eV, or by 0.3 for an early metal's d and 0.7 for a metal's p."}, "notes": ["Our DFT code projects the states on free atoms' orbitals, made orthogonal by Löwdin's method, and our own script averages over energy, so counts and shares are approximate.", "A shell's centre is the mean energy of the middle 80% of its filled states, over all its element's atoms, and its marks are the means around their 10% and 90% points. Its count includes its share of the bonds, so a formally empty shell has one too.", "Energies are from the Fermi level, and states are counted down to −17 eV. A shell may have gaps between its marks, so its centre is a mean and needn't be a level. Weight in a distant band can pull a mark far out, and the centre too.", "Densities of states are of both spins, and are converged to about 5%, except beside narrow peaks and in dips. Those at the Fermi level are averaged over about 0.1 eV, so beside a steep edge they take in its tail.", "The rest of the states lies in shells that aren't named, such as most elements' outer s, or in no orbital, as between the atoms. Most metals' empty p shells aren't projected on, so their neighbours' counts and shares take in part of that weight.", "The d shell of Tb is wide enough to take in part of the neighbours' states, so its weight in the filled states and at the Fermi level can be too high.", "These states are calculated without spin–orbit coupling, which would split Sb 5p.", "The remaining notes are on the crystal's structure and ground state.", "Tb is calculated as trivalent, with its 4f electrons held in the core, so their moment and levels are left out. Its PAW file is pslibrary's, regenerated with an added f projector that was set by agreement with VASP.", "The ground state's values with spin–orbit coupling are our DFT code's without it, plus the changes that VASP finds in r²SCAN, since our DFT code can't add it with our PAW files that hold 4f electrons in the core."], "values": {"filled_shells": {"Tb 5d": {"electrons_per_atom": 2.0, "centre_eV": null, "lower_mark_eV": null, "upper_mark_eV": -1.1}, "Sb 5s": {"electrons_per_atom": 1.5, "centre_eV": -9.09, "lower_mark_eV": -9.6, "upper_mark_eV": -8.3}, "Sb 5p": {"electrons_per_atom": 3.9, "centre_eV": -2.23, "lower_mark_eV": -3.6, "upper_mark_eV": -1.1}}, "states_at_the_fermi_level_per_eV_per_atom": 0.12, "mean_states_per_eV_per_atom_in_ranges_from_the_fermi_level": {"−1.5 to 0 eV": 0.4, "−0.3 to 0 eV": 0.11, "0 to 0.3 eV": 0.12, "0 to 1.5 eV": 0.26}, "shares_at_the_fermi_level_percent": {"Tb 5d": 57, "Sb 5p": 40, "the rest": 3}, "states_at_the_fermi_level_per_eV_per_atom_of_its_element": {"Tb 5d": 0.13, "Sb 5s": 0.0, "Sb 5p": 0.093}}, "structure": {"cell": {"a": 6.185}, "sites": [["Tb", "4a", 0, 0, 0], ["Sb", "4b", 0.5, 0.5, 0.5]], "relaxed_in": "r²SCAN+rVV10", "starting_structure": "a measured one from the Crystallography Open Database"}, "ground_state": {"method": "r²SCAN+rVV10", "program": "our DFT code", "energy_above_hull_meV_per_atom": 0, "magnetic_order_without_4f_moments": "none"}, "notes_on_the_results": {"notes": ["Part of Tb 5d lies far down, among the s bands, which pull its lower mark down to −7.7 eV, and can pull its centre too, which comes out at −2.54 eV, so neither is given as a value.", "Within 1.5 eV of the Fermi level the density of states, per eV and atom and averaged over about 0.1 eV, is highest (1.01) at the lower end of that range. Within 1.5 eV of the Fermi level it is lowest (0.11) at −0.20 eV."]}, "run_times": {"this_property": ["Our DFT code, r²SCAN+rVV10 single point with density of states (2 atoms, 10×10×10 k-mesh, 18×18×18 k-mesh for the density of states): 9 s on 4 vCPUs (AMD EPYC)."]}}